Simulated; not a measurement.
{"formula": "Tl2CeGeS4", "space_group": "P2/m", "property": "electric field gradients and quadrupole couplings", "method": {"name": "r²SCAN+rVV10", "program": "dft", "known_error": "In our tests on 74 crystals, 83 quadrupole couplings of various elements lay typically 10% from the measured ones, and within 25% four times in five, though small ones can be far off."}, "notes": ["The gradients are for atoms at rest. Vzz is the tensor's principal value of largest size. A coupling is the size of eQVzz/h, for the isotope's tabulated quadrupole moment Q (Stone, IAEA, INDC(NDS)-0833, 2021). A site's number counts its element's sites in the structure's order.", "Spin–orbit coupling is left out, which can move the gradients at and beside Tl and Ce. In our tests it moved some heavy elements' by next to nothing, and Bi's in Bi₂Se₃ by over half.", "We haven't compared a gradient at Tl1 and Tl2 with measurement, so the known error doesn't cover it.", "The remaining notes are on the crystal's structure and ground state.", "r²SCAN leaves the 4f electron of trivalent Ce at the Fermi level, which can make an insulator a metal. A partly filled 4f shell has several states in r²SCAN, and a calculation can end in one that is up to 0.1 eV per atom above the lowest.", "The ground state's two gaps alone don't show whether spin–orbit coupling has inverted the bands.", "With spin–orbit coupling a gap in r²SCAN+rVV10 is usually too narrow, unless the bands are inverted, so it needn't be nearer the real one than the gap without."], "caution": "Some of these results are doubtful; see the notes after them.", "values": {"sites": {"Tl1": {"Vzz_1e21_V_per_m2": -8.02, "asymmetry": 0.25}, "Tl2": {"Vzz_1e21_V_per_m2": -7.72, "asymmetry": 0.21}, "Ce": {"Vzz_1e21_V_per_m2": null}, "Ge": {"Vzz_1e21_V_per_m2": 1.23, "asymmetry": 0.04, "isotope": "73Ge", "quadrupole_coupling_size_MHz": 5.83, "highest_NQR_line_MHz": 0.971}, "S1": {"Vzz_1e21_V_per_m2": 3.95, "asymmetry": 0.57, "Vzz_axis": "towards a neighbouring Ge", "isotope": "33S", "quadrupole_coupling_size_MHz": 6.63, "highest_NQR_line_MHz": 3.49}, "S2": {"Vzz_1e21_V_per_m2": -4.64, "asymmetry": 0.22, "Vzz_axis": "towards a neighbouring Ce", "isotope": "33S", "quadrupole_coupling_size_MHz": 7.79, "highest_NQR_line_MHz": 3.92}}}, "structure": {"cell": {"a": 6.922, "b": 4.029, "c": 7.616, "beta": 107.27}, "sites": [["Tl", "1a", 0, 0, 0], ["Tl", "1e", 0.5, 0.5, 0], ["Ce", "1f", 0, 0.5, 0.5], ["Ge", "1g", 0.5, 0, 0.5], ["S", "2m", 0.2362, 0, 0.6991], ["S", "2n", 0.2653, 0.5, 0.3046]], "relaxed_in": "r²SCAN+rVV10", "starting_structure": "a calculated one from the Alexandria database"}, "ground_state": {"method": "r²SCAN+rVV10", "program": "dft", "energy_above_hull_meV_per_atom": 107, "magnetic_order": "none"}, "notes_on_the_results": {"notes": ["In 10²¹ V/m², Vzz comes out as +9.69 (asymmetry 0.83) at Ce. That isn't given as a value, since the f shell may be partly filled, and this calculation can't be relied on for which of its orbitals are filled.", "By Löwdin's projections, S1's p orbital along the axis of Vzz holds 1.47 electrons, and the two across it 1.54 each on average; S2's p orbital along the axis of Vzz holds 1.55 electrons, and the two across it 1.49 each on average. These counts move charge from anions to cations, so they compare only between sites with like neighbours, and to about 0.03 electron. In our tests an imbalance of under 0.2 electron followed the gradient poorly.", "Where the asymmetry is near 1, Vzz's sign and axis say little.", "The remaining notes are on the crystal's structure and ground state.", "In r²SCAN+rVV10, a gap as narrow as this crystal's is often half the real one, or less.", "Its Ce comes out tetravalent, with no moment, which is doubtful in a compound without N, O, F or Cl: in our tests Ce was trivalent in all 30 such compounds that had a gap and a measured structure, though most of their formulas ask for that. So the real crystal, if it exists, may have moments on Ce, and then a narrower gap or none, whatever the method's usual error."]}, "run_times": {"this_property": ["r²SCAN+rVV10 single point with electric field gradients (8 atoms, 200 k-points): 95 s on 4 vCPUs (Intel Xeon).", "r²SCAN+rVV10 single point (8 atoms, 200 k-points): 94 s on 4 vCPUs (Intel Xeon).", "Together these used 13 vCPU-minutes."]}}